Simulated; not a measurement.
{"formula": "Ho3WB7", "space_group": "Cmcm", "property": "Bader charges", "method": {"name": "r²SCAN, with Bader's analysis of the density", "program": "our DFT code", "known_error": "In our tests on ten compounds of lanthanides with 4f in the core, our DFT code's charge on the lanthanide was 0.03 to 0.08 e higher than VASP's, and no other element's differed by more."}, "notes": ["Sites are numbered by element in the order of the structure's list, and are given only where an element's atoms differ by 0.05 e or more.", "A Bader charge is not an oxidation state: in a salt it's usually smaller, and in an alloy it also counts how the atoms share the space.", "Our own script averages the atoms' charges, and gives any maximum of the density on a bond between two like atoms of a non-metal or metalloid to those atoms.", "Electrons between the atoms, as in an electride, count as an atom's unless the density has a maximum there.", "The values leave out spin–orbit coupling.", "The remaining notes are on the crystal's structure and ground state.", "Ho is calculated as trivalent, with its 4f electrons held in the core, so their moment and levels are left out. Its PAW file is pslibrary's, regenerated with an added f projector that was set by agreement with VASP.", "The ground state's values with spin–orbit coupling are our DFT code's without it, plus the changes that VASP finds in r²SCAN, since our DFT code can't add it with our PAW files that hold 4f electrons in the core."], "values": {"mean_charges_e": {"Ho": 1.55, "W": 0.87, "B": -0.79}, "charges_of_unlike_sites_e": {"B1": -1.09, "B2": -0.8, "B3": -0.72, "B4": -0.69}, "mean_basin_volumes_Å3": {"Ho": 14.3, "W": 13.6, "B": 10.4}}, "structure": {"cell": {"a": 3.447, "b": 15.884, "c": 9.436}, "sites": [["Ho", "4c", 0, 0.244, 0.25], ["Ho", "8f", 0, 0.1068, 0.56], ["W", "4c", 0, 0.0534, 0.25], ["B", "4c", 0, 0.4549, 0.25], ["B", "8f", 0, 0.2723, 0.5337], ["B", "8f", 0, 0.3652, 0.6472], ["B", "8f", 0, 0.4806, 0.5919]], "relaxed_in": "r²SCAN", "starting_structure": "a calculated one from the Materials Project"}, "ground_state": {"method": "r²SCAN", "program": "our DFT code", "energy_above_hull_meV_per_atom": 0, "magnetic_order_without_4f_moments": "none"}, "run_times": {"this_property": ["Our DFT code, r²SCAN single point with Bader charges (22 atoms, 432 k-points): 22 s on 16 vCPUs (AMD EPYC)."]}}